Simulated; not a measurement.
{"formula": "Sr2BiV3O11", "space_group": "P-1", "property": "orbital make-up of the electronic states", "method": {"name": "r²SCAN, with Löwdin's projections of the states", "program": "our DFT code", "known_error": "In our tests on 61 crystals, our DFT code and VASP agreed within 0.05 eV on a centre and 1 point on a share nine times in ten, but another choice of orbitals often changes a share by 10 to 60% of itself, and typically moves a centre by 0.1 eV, or by 0.3 for an early metal's d and 0.7 for a metal's p."}, "notes": ["Our DFT code projects the states on free atoms' orbitals, made orthogonal by Löwdin's method, and our own script averages over energy, so counts and shares are approximate.", "A shell's centre is the mean energy of the middle 80% of its filled states, over all its element's atoms, and its marks are the means around their 10% and 90% points. Its count includes its share of the bonds, so a formally empty shell has one too.", "What a shell has below the lowest energy that is counted, as in the 2s bands of N, O and F, is left out, so its count can be short.", "Energies are from the valence-band top, and states are counted down to −12 eV, or −17 for Bi 6s. A shell may have gaps between its marks, so its centre is a mean and needn't be a level. Weight in a distant band can pull a mark far out, and the centre too.", "The shares of the highest filled and the lowest empty state are means over any states that are degenerate with them. Those within 0.3 eV can differ, since a flatter band nearby can outweigh that state.", "The rest of the states lies in shells that aren't named, such as most elements' outer s, or in no orbital, as between the atoms. Most metals' empty p shells aren't projected on, so their neighbours' counts and shares take in part of that weight.", "The empty d shell of Sr is projected on for the shares, and not for the counts.", "The d shell of Sr is wide enough to take in part of the neighbours' states, so its weight in the filled states can be too high.", "These states are calculated without spin–orbit coupling, which would split Bi 6p."], "values": {"filled_shells": {"Bi 6s": {"electrons_per_atom": 1.8, "centre_eV": -7.57, "lower_mark_eV": -9.2, "upper_mark_eV": -0.4}, "Bi 6p": {"electrons_per_atom": 1.2, "centre_eV": -3.92, "lower_mark_eV": -4.6, "upper_mark_eV": -1.7}, "V 3d": {"electrons_per_atom": 2.9, "centre_eV": -3.31, "lower_mark_eV": -4.4, "upper_mark_eV": -2.0}, "O 2p": {"electrons_per_atom": 4.9, "centre_eV": -2.29, "lower_mark_eV": -4.1, "upper_mark_eV": -0.8}}, "shares_within_0.3_eV_of_the_valence_band_top_percent": {"O 2p": 77, "Bi 6s": 13, "V 3d": 5, "Bi 6p": 1, "Sr 4d": 1, "the rest": 3}, "shares_within_0.3_eV_of_the_conduction_band_bottom_percent": {"V 3d": 71, "O 2p": 20, "Bi 6p": 3, "Sr 4d": 2, "the rest": 4}, "shares_of_the_highest_filled_state_percent": {"O 2p": 79, "Bi 6s": 13, "V 3d": 4, "Bi 6p": 2, "the rest": 2}, "shares_of_the_lowest_empty_state_percent": {"V 3d": 71, "O 2p": 16, "Bi 6p": 7, "Sr 4d": 3, "the rest": 3}}, "structure": {"cell": {"a": 6.984, "b": 7.009, "c": 10.225, "alpha": 98.87, "beta": 95.76, "gamma": 92.54}, "sites": [["Sr", "2i", 0.147, 0.2543, 0.4761], ["Sr", "2i", 0.1583, 0.6079, 0.8646], ["Bi", "2i", 0.3468, 0.076, 0.1406], ["V", "2i", 0.1392, 0.1114, 0.8351], ["V", "2i", 0.3423, 0.7634, 0.5391], ["V", "2i", 0.3683, 0.5769, 0.237], ["O", "2i", 0.0451, 0.0578, 0.2327], ["O", "2i", 0.084, 0.2584, 0.9726], ["O", "2i", 0.1634, 0.4655, 0.2633], ["O", "2i", 0.1861, 0.9139, 0.489], ["O", "2i", 0.2002, 0.2576, 0.7301], ["O", "2i", 0.1998, 0.6041, 0.5986], ["O", "2i", 0.3276, 0.7493, 0.1375], ["O", "2i", 0.3285, 0.9719, 0.8927], ["O", "2i", 0.4686, 0.1264, 0.3506], ["O", "2i", 0.4734, 0.6596, 0.4055], ["O", "2i", 0.4926, 0.4026, 0.1561]], "relaxed_in": "r²SCAN", "starting_structure": "a calculated one from the Materials Project"}, "ground_state": {"method": "r²SCAN", "program": "our DFT code", "energy_above_hull_meV_per_atom": 0, "magnetic_order": "none"}, "notes_on_the_results": {"notes": ["The remaining notes are on the crystal's structure and ground state.", "Without spin–orbit coupling, a wide gap in r²SCAN of an oxide of Bi is typically within about 10% of the measured edge of absorption."]}, "run_times": {"this_property": ["Our DFT code, r²SCAN single point with density of states, 2 runs (34 atoms, 48 k-points, 384-point k-mesh for the density of states): 1.9 to 2.1 min each on 16 vCPUs (AMD EPYC).", "Of these, the runs added for the analysis of the shells (methods run: r²SCAN) used 34 vCPU-minutes.", "Of these, the runs added for the analysis of the band edges (methods run: r²SCAN) used 30 vCPU-minutes.", "A calculation may also rest on runs that weren't added for it."]}}